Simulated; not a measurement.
{"formula": "Rb3Bi", "space_group": "P6_3/mmc", "property": "relaxed structure and formation energy", "method": {"name": "r²SCAN+rVV10", "program": "dft", "known_error": "On compounds with a large volume per atom in our tests, it missed measured formation enthalpies by 0.06 eV per atom and volumes by 1.7% on average. Its competing phases and elements may have used one too. Put on one zero, their energies agreed within 0.13 meV per atom in nine of ten, but about one magnetic run in fifty ended in another state."}, "notes": ["A learned potential took the relaxation's first steps, and DFT finished it. No distortion of lower symmetry was looked for, except any that an order of spins or orbitals brings, so the crystal may be unstable against one.", "The values with spin–orbit coupling rest on a further run, with no atom moved. All the others leave it out.", "The hull is built from a list of measured and predicted phases of these elements, in the same method. Most of those were relaxed by a learned potential and then loosely by DFT, which in a few left the potential's cell as it was.", "Without spin–orbit coupling, which lowers free atoms of Tl, Pb, Bi and Po, the cohesive energy is too high.", "A label such as Rb1 counts that element's sites, in the structure's order.", "The formation energy is relative to bcc Rb and rhombohedral Bi.", "Without spin–orbit coupling, the gap in r²SCAN+rVV10 of a compound of Pb, Bi or Po can be far wider than the real one, as it is in PbTe and Bi₂Te₃.", "With spin–orbit coupling a gap in r²SCAN+rVV10 is usually too narrow, so it needn't be nearer the real one than the gap without."], "caution": "Some of these results are doubtful; see the notes after them.", "values": {"formation_energy_eV_per_atom": -0.477, "energy_above_hull_meV_per_atom": 0, "cohesive_energy_eV_per_atom": 1.74, "band_gap_eV": 0.16, "gap_is_direct": false, "least_direct_gap_eV": 0.27, "density_g_per_cm3": 3.84, "volume_Å3_per_atom": 50.25, "magnetic_order": "none", "formation_energy_with_spin_orbit_eV_per_atom": -0.473, "band_gap_with_spin_orbit_eV": 0.0, "dimensions_of_bonding": 3, "is_polar": false, "nearest_neighbours_Å": {"Rb–Bi": 3.7}, "neighbours": {"Rb1": "3 Bi at 3.70 Å and 6 Rb at 4.15 Å", "Rb2": "4 Bi (1 at 3.77 and 3 at 4.15 Å) and 7 Rb (1 at 3.77 and 6 at 4.15 Å)", "Bi": "11 Rb (3 at 3.70, 2 at 3.77 and 6 at 4.15 Å)"}, "lowest_mixture_of_other_formulas": [{"formula": "Rb5Bi2", "space_group": "Ibam", "share_of_atoms": 0.875, "formation_energy_eV_per_atom": -0.435, "structure_is_from": "Alexandria"}, {"formula": "Rb", "share_of_atoms": 0.125}], "energy_above_that_mixture_meV_per_atom": -96}, "measured": ["Measured on Rb3Bi (cubic, Fm-3m): density 4.27 g/cm³ (X-ray density)."], "structure": {"cell": {"a": 6.407, "c": 11.307}, "sites": [["Rb", "2b", 0, 0, 0.25], ["Rb", "4f", "1/3", "2/3", 0.5833], ["Bi", "2c", "1/3", "2/3", 0.25]], "relaxed_in": "r²SCAN+rVV10", "before_relaxation": {"source": "a calculated one from the Materials Project", "space_group": "P6_3/mmc", "cell": {"a": 6.482, "c": 11.479}, "sites": [["Rb", "2b", 0, 0, 0.25], ["Rb", "4f", "1/3", "2/3", 0.5816], ["Bi", "2c", "1/3", "2/3", 0.25]]}}, "notes_on_the_results": {"notes": ["With a gap as narrow as this crystal's, r²SCAN+rVV10 can put the wrong valley lowest, as it does in Ge.", "Another structure of this formula, one from the Materials Project in space group Fm-3m, lies 3 meV per atom below the crystal, which counts as a tie, and its volume is about 11% smaller.", "The relaxed crystal is itself among the listed phases, one from the Materials Project, and the Materials Project or the COD lists a sample in its space group.", "No moments survive from a start with parallel spins.", "The band gap is indirect, from M to Γ. The least direct gap lies at Γ.", "With spin–orbit coupling it has no gap, as the valence and conduction bands touch."]}, "run_times": {"relaxation_and_ground_state": ["r²SCAN+rVV10 single point, 4 runs (8 atoms): from 6 s (48 k-points, light settings) to 10 s (32 k-points, spin-polarised) on 4 vCPUs (AMD EPYC), summing to 32 s.", "r²SCAN+rVV10 relaxation (8 atoms, 75 k-points, 5 steps): 14 s on 4 vCPUs (AMD EPYC).", "r²SCAN+rVV10 relaxation (8 atoms, 144 k-points, 2 steps): 6 s on 16 vCPUs (AMD EPYC).", "r²SCAN+rVV10 single point with band energies (8 atoms, 75 k-points, bands at 56 k-points): 7 s on 16 vCPUs (AMD EPYC).", "r²SCAN+rVV10 single point with band energies (8 atoms, 75 k-points, bands at 39 k-points): 13 s on 4 vCPUs (AMD EPYC).", "r²SCAN+rVV10+SOC single point with band energies (8 atoms, 48 k-points, bands at 9 k-points): 9 s on 16 vCPUs (AMD EPYC).", "Together these used 9.8 vCPU-minutes."]}}